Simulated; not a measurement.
{"material": "bilayer TaNi₂Se₂", "family": "van der Waals bilayers", "design": {"layer": "TaNi2Se2"}, "method": "The DFT code. r²SCAN+rVV10 with PAW at 500 eV (700 eV for the lattice) and 0.1 eV of Gaussian smearing, on two layers in about 14 Å or more of vacuum. The lattice and atoms are relaxed, and again with the layers pressed up to 1.2 Å closer, and the lower minimum is kept. Then one layer is moved in steps of 0.1 to 0.25 Å, and the planes of atoms are nudged. Band gaps are found on a k-mesh, where any spin–orbit shift is r²SCAN's, and any shift to HSE06 is interpolated from a mesh that may be coarser.", "check_against_measurements": {"summary": "Against the shear modes of few-layer graphene, hBN and 18 stacks of chalcogenides, measured by Raman scattering or pump and probe, the mean shear stiffness was 38% off in a change between two of them, and it met the check's bar only without Bi₂Te₃ (Zhao et al., 2014), which had been set aside beforehand. It was too low in every case, and by 26 to 62% in the tellurides, among them MnBi₂Te₄ (Bartram et al., 2022), the only magnet or ternary, and one crystal's softer direction was threefold off (Froehlicher et al., 2017). Against breathing modes the normal stiffness was too low in 17 of 20 crystals, and most of its error is from Bi₂Te₃ and MnBi₂Te₄, whose measurements others contradict. The gap was 0.15 Å wider on average than 26 bulk crystals' (Crystallography Open Database), or 0.08 Å without the four whose outermost atoms are pnictogens. The work of separation missed its bar, and at 0.19 J/m² off in a change did no better than predicting none.", "properties": {"shear stiffness": {"bar": "met", "least_change_taken_as_resolved": "40%"}, "normal stiffness": {"bar": "missed, with an error in a change of 76% on all 20 crystals, against a bar of 28%, and 104% for predicting no change", "least_change_taken_as_resolved": "80%"}, "gap between the layers": {"bar": "missed, with an error in a change of 0.33 Å, against a bar of 0.15, and 0.64 for predicting no change", "least_change_taken_as_resolved": "0.35 Å"}}, "failed": {"work of separation": "an error in a change of 0.19 J/m², against a bar of 0.10 and 0.19 for predicting no change"}}, "no_result": "The electrons did not reach self-consistency.", "run_times": ["r²SCAN+rVV10 relaxation of the lattice in the DFT code, 2 runs (20 atoms): 522 to 914 s each on 16 vCPUs (AMD EPYC).", "r²SCAN+rVV10 relaxation, 3 runs (10 to 20 atoms): 129 to 180 s each on 16 vCPUs (AMD EPYC).", "r²SCAN+rVV10 single points, 27 runs (20 atoms): 51 to 418 s each on 16 vCPUs (AMD EPYC, Intel Xeon).", "a step, with no result, 7 runs: 713 to 7,809 s each on 16 vCPUs (AMD EPYC, Intel Xeon).", "r²SCAN+rVV10 relaxation of the lattice in the DFT code, 2 runs (20 atoms): 2,697 to 2,734 s each on 16 vCPUs (AMD EPYC, Intel Xeon).", "r²SCAN+rVV10 relaxation, 3 runs (10 to 20 atoms): 340 to 931 s each on 16 vCPUs (AMD EPYC, Intel Xeon).", "r²SCAN+rVV10 single points, 24 runs (20 atoms): 203 to 3,189 s each on 16 vCPUs (AMD EPYC, Intel Xeon)."]}